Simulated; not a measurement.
{"formula": "Ca2Pd3Ge", "space_group": "R-3m", "property": "Bader charges", "method": {"name": "r²SCAN, with Bader's analysis of the density", "program": "our DFT code", "known_error": "In our tests on over 100 crystals, our DFT code's and VASP's mean charges of an element differed by 0.01 e in the median, and by about 0.3 e at most, in perchlorates, where our DFT code's match a calculation with all the electrons."}, "notes": ["A Bader charge is not an oxidation state: in a salt it's usually smaller, and in an alloy it also counts how the atoms share the space.", "Our own script averages the atoms' charges, and gives any maximum of the density on a bond between two like atoms of a non-metal or metalloid to those atoms.", "Electrons between the atoms, as in an electride, count as an atom's unless the density has a maximum there."], "values": {"mean_charges_e": {"Ca": 1.35, "Pd": -0.79, "Ge": -0.32}, "mean_basin_volumes_Å3": {"Ca": 13.5, "Pd": 21.9, "Ge": 19.5}}, "structure": {"cell": {"a": 5.605, "c": 12.356}, "sites": [["Ca", "6c", 0, 0, 0.3717], ["Pd", "9d", 0.5, 0, 0.5], ["Ge", "3a", 0, 0, 0]], "relaxed_in": "r²SCAN", "starting_structure": "a calculated one from the Materials Project"}, "ground_state": {"method": "r²SCAN", "program": "our DFT code", "energy_above_hull_meV_per_atom": 0, "magnetic_order": "none"}, "run_times": {"this_property": ["Our DFT code, r²SCAN single point with Bader charges (6 atoms, 784 k-points): 8 s on 4 vCPUs (AMD EPYC)."]}}